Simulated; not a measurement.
{"formula": "NaLiS", "space_group": "P4/nmm", "property": "band gap under pressure", "method": {"name": "r²SCAN, from cells of slightly less and more volume with the shape and atoms relaxed, at 0 K", "program": "dft", "known_error": "In our tests of r²SCAN on nine mostly stiff crystals without moments, the gap's dE/d ln V was on average 1.0 eV from the measured one and its dE/dP 7 meV per GPa, though a soft crystal's error per GPa can be many times that."}, "notes": ["The remaining notes are on the crystal's structure and ground state.", "The gap in r²SCAN is typically 20 to 30% too narrow, by our tests."], "values": {"gap_slope_with_pressure_meV_per_GPa": 140, "gap_slope_with_log_volume_eV": -5.34, "least_direct_gap_slope_with_log_volume_eV": -5.34, "hydrostatic_bulk_modulus_GPa": 38.1}, "structure": {"origin_choice": 2, "cell": {"a": 4.011, "c": 6.495}, "sites": [["Na", "2c", 0.25, 0.25, 0.3509], ["Li", "2a", 0.75, 0.25, 0], ["S", "2c", 0.25, 0.25, 0.783]], "relaxed_in": "r²SCAN", "starting_structure": "a calculated one from the Materials Project"}, "ground_state": {"method": "r²SCAN", "program": "dft", "energy_above_hull_meV_per_atom": 0, "band_gap_eV": 3.88, "magnetic_order": "none"}, "notes_on_the_results": {"notes": ["With 2% less and more volume (steps of 0.02 in ln V), and the shape and atoms relaxed, the pressure changes by +0.79 and −0.73 GPa, which is a bulk modulus of 38.1 GPa. Each 1% of volume changes a by 0.35% and c by 0.31%.", "The r²SCAN gap changes by +108 meV when squeezed and by −105 meV when stretched, so dE/d ln V is −5.34 eV and dE/dP is 140.2 meV per GPa.", "The gap stays direct, so the least direct gap has nearly the same slope."]}, "run_times": {"this_property": ["r²SCAN relaxation in a fixed cell, 5 runs (6 atoms, 384 k-points): from 6 s (1 step) to 11 s (4 steps) on 4 vCPUs (AMD EPYC), summing to 41 s.", "r²SCAN single point with band energies, 3 runs (6 atoms, 96 k-points): from 6 s (bands at 64 k-points) to 7 s (bands at 43 k-points) on 4 vCPUs (AMD EPYC), summing to 19 s.", "Together these used 4.0 vCPU-minutes."]}}